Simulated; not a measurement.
{"series": "Loss of a proton from Sc(III) with 1 × L, at a net charge of +3", "what_changes": "the ligand L", "about": "These values are gathered from the members' own records, and the series may have further members that aren't given here. A pair of members is compared in the methods that have both. The methods disagree on it if two put it in opposite orders, each by more than any stated margin, and it's otherwise too close to tell if one is within that margin. Signs are counted likewise. A percentage is null where the mean size is within the margin. Agreement between methods doesn't show that they're right.", "quantities": [{"quantity": "pKa, with 12 outer waters", "methods_and_checks": ["Single points in def2-TZVPD and SMD water, with any CCSD(T) in a local approximation (DLPNO) and near its basis limit, on B3LYP-D4's structures and vibrations of the lowest forms that a learned potential proposed, at 25 °C. Any CCSD(T) has ωB97M-V's outer waters. All methods share their arrangements, which scatter by about 6 kJ/mol a solute, so small differences between members may be chance. Against 183 pKa values of complexes and oxoacids that were measured, or follow from measured constants, ωB97M-V's values with 12 outer waters were 1.6 powers of ten off on average (26% of their mean size), with a mean error of −0.3. The other methods' average misses were: PBE0-D3(BJ) 2.2, r²SCAN-D4 2.6, CCSD(T) 2.1 (on 81). Between like-charged cases that differ only in the ion or the ligand, the 1548 changes were off by 55% of their measured mean size, and 90% of the 1221 of a power of ten or more had the right sign. Within one oxidation state, the 563 changes were off by 80% of their measured mean size, and 85% of the 362 of a power of ten or more had the right sign. The check of ωB97M-V, whose marks were 2 powers of ten, 50% and 85%, was missed. "], "members": [{"member": "ammonia", "note": "[Sc(NH₃)(H₂O)₇]³⁺ ⇌ [Sc(NH₃)(OH)(H₂O)₄]²⁺ + 2 H₂O + H⁺.", "ωB97M-V": 2.3, "PBE0-D3(BJ)": -3.5, "r²SCAN-D4": -0.2, "CCSD(T)": 1.4}, {"member": "hydroxylamine", "note": "[Sc(NH₂OH)(H₂O)₆]³⁺ ⇌ [Sc(NH₂O)(H₂O)₅]²⁺ + H₂O + H⁺. Its record lists a doubt.", "ωB97M-V": 3.2, "PBE0-D3(BJ)": 1.0, "r²SCAN-D4": 1.2, "CCSD(T)": 2.6}], "agreement": {"margin": 0.5, "all methods": {"on_each_member's_sign": {"agree": 1, "disagree": 1}, "on_each_pair's_order": {"agree": 1, "disagree": 0}}, "PBE0-D3(BJ) against ωB97M-V": {"on_each_member's_sign": {"agree": 1, "disagree": 1}, "on_each_pair's_order": {"agree": 1, "disagree": 0}, "mean_difference": -4.0, "mean_absolute_difference_as_percent_of_the_mean_size": 145.5, "mean_absolute_difference_in_changes_between_members_as_percent_of_their_mean_size": 400.0}, "r²SCAN-D4 against ωB97M-V": {"on_each_member's_sign": {"agree": 1, "disagree": 0, "too_close_to_tell": 1}, "on_each_pair's_order": {"agree": 1, "disagree": 0}, "mean_difference": -2.25, "mean_absolute_difference_as_percent_of_the_mean_size": 81.8, "mean_absolute_difference_in_changes_between_members_as_percent_of_their_mean_size": 55.6}, "CCSD(T) against ωB97M-V": {"on_each_member's_sign": {"agree": 2, "disagree": 0}, "on_each_pair's_order": {"agree": 1, "disagree": 0}, "mean_difference": -0.75, "mean_absolute_difference_as_percent_of_the_mean_size": 27.3, "mean_absolute_difference_in_changes_between_members_as_percent_of_their_mean_size": 33.3}}}, {"quantity": "pKa, with no outer waters", "methods_and_checks": ["Single points in def2-TZVPD and SMD water, with any CCSD(T) in a local approximation (DLPNO) and near its basis limit, on B3LYP-D4's structures and vibrations of the lowest forms that a learned potential proposed, at 25 °C. Each species' form was chosen by ωB97M-V, allowing for outer waters, and so needn't be its lowest without them, or in another method. Against 184 pKa values of complexes and oxoacids that were measured, or follow from measured constants, ωB97M-V's values with no outer waters were 3.7 powers of ten off on average (61% of their mean size), with a mean error of −1.6. The other methods' average misses were: PBE0-D3(BJ) 3.7, r²SCAN-D4 3.6, LC-ωPBE-D3(BJ) 3.8, CCSD(T) 4.3 (on 98). Between like-charged cases that differ only in the ion or the ligand, the 1583 changes were off by 91% of their measured mean size, and 87% of the 1256 of a power of ten or more had the right sign. Within one oxidation state, the 564 changes were off by 118% of their measured mean size, and 85% of the 363 of a power of ten or more had the right sign. The check of ωB97M-V, whose marks were 2 powers of ten, 50% and 85%, was missed. "], "members": [{"member": "ammonia", "note": "[Sc(NH₃)(H₂O)₇]³⁺ ⇌ [Sc(NH₃)(OH)(H₂O)₄]²⁺ + 2 H₂O + H⁺.", "ωB97M-V": -4.0, "PBE0-D3(BJ)": -3.4, "r²SCAN-D4": -2.5, "LC-ωPBE-D3(BJ)": -3.6, "CCSD(T)": -3.3}, {"member": "hydroxylamine", "note": "[Sc(NH₂OH)(H₂O)₆]³⁺ ⇌ [Sc(NH₂O)(H₂O)₅]²⁺ + H₂O + H⁺. Its record lists a doubt.", "ωB97M-V": -3.9, "PBE0-D3(BJ)": -2.1, "r²SCAN-D4": -2.8, "LC-ωPBE-D3(BJ)": -2.1, "CCSD(T)": -2.8}], "agreement": {"margin": 0.5, "all methods": {"on_each_member's_sign": {"agree": 2, "disagree": 0}, "on_each_pair's_order": {"agree": 0, "disagree": 0, "too_close_to_tell": 1}}, "PBE0-D3(BJ) against ωB97M-V": {"on_each_member's_sign": {"agree": 2, "disagree": 0}, "on_each_pair's_order": {"agree": 0, "disagree": 0, "too_close_to_tell": 1}, "mean_difference": 1.2, "mean_absolute_difference_as_percent_of_the_mean_size": 30.4, "mean_absolute_difference_in_changes_between_members_as_percent_of_their_mean_size": null}, "r²SCAN-D4 against ωB97M-V": {"on_each_member's_sign": {"agree": 2, "disagree": 0}, "on_each_pair's_order": {"agree": 0, "disagree": 0, "too_close_to_tell": 1}, "mean_difference": 1.3, "mean_absolute_difference_as_percent_of_the_mean_size": 32.9, "mean_absolute_difference_in_changes_between_members_as_percent_of_their_mean_size": null}, "LC-ωPBE-D3(BJ) against ωB97M-V": {"on_each_member's_sign": {"agree": 2, "disagree": 0}, "on_each_pair's_order": {"agree": 0, "disagree": 0, "too_close_to_tell": 1}, "mean_difference": 1.1, "mean_absolute_difference_as_percent_of_the_mean_size": 27.8, "mean_absolute_difference_in_changes_between_members_as_percent_of_their_mean_size": null}, "CCSD(T) against ωB97M-V": {"on_each_member's_sign": {"agree": 2, "disagree": 0}, "on_each_pair's_order": {"agree": 0, "disagree": 0, "too_close_to_tell": 1}, "mean_difference": 0.9, "mean_absolute_difference_as_percent_of_the_mean_size": 22.8, "mean_absolute_difference_in_changes_between_members_as_percent_of_their_mean_size": null}}}]}